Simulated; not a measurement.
{"formula": "Y3Ag2Al3", "space_group": "Cmcm", "property": "surface energy and work function", "of": {"face": "(0 0 1)", "terminations": ["YAl, with Y at 2.08 Å beneath it as cut", "Y, with Ag at 0.16 Å beneath it as cut"]}, "method": {"name": "r²SCAN on a slab", "program": "dft", "known_error": "In our r²SCAN tests, work functions were 0.2 eV too low on average and up to 0.7 (37 faces of 16 crystals), and five elements' mean surface energies within 21% of measurement; compounds' are untested."}, "notes": ["The surface stress is rough: in our test on one face of a metal, it went from 0.8 to 1.9 N/m with the mesh and the thickness.", "The cut breaks 12.4 Y–Al (3.14 to 3.16 Å), 12.4 Y–Y (3.60 to 3.91 Å), 8.3 Y–Ag (3.26 Å) and 4.1 Ag–Al (2.70 Å) bonds per nm², for the two new faces together.", "The slab's two sides differ, so its energy and stress are their means, and any pair of numbers is in the order of the terminations.", "The slab is bare and stoichiometric. A learned potential (PET-OMat) chose its cut and starting positions, from which r²SCAN relaxed it, with its middle held. A reconstruction may have been missed, and no other thickness was tried."], "structure": {"cell": {"a": 4.498, "b": 10.734, "c": 14.863}, "sites": [["Y", "4c", 0, 0.1375, 0.25], ["Y", "8f", 0, 0.4115, 0.11], ["Ag", "8f", 0, 0.2953, 0.5993], ["Al", "4c", 0, 0.8454, 0.25], ["Al", "8f", 0, 0.1127, 0.038]], "relaxed_in": "r²SCAN", "starting_structure": "a calculated one from the Alexandria database", "slab": {"atoms": 16, "thickness_A": 14.9, "surface_cell": {"a": 4.5, "b": 5.82, "gamma": 67.3}}}, "values": {"mean_surface_energy_J_per_m2": 1.21, "work_function_eV": [3.28, 3.22], "mean_tensile_surface_stress_averaged_over_directions_N_per_m": 0.6, "outer_atoms_move_out_from_slab_middle_A": [{"Y": 0.0, "Al": -0.11}, {"Y": -0.15}]}, "ground_state": {"method": "r²SCAN", "program": "dft", "energy_above_hull_meV_per_atom": 25, "magnetic_order": "none"}, "run_times": {"this_property": ["The learned potential PET-OMat, first guess at the structure, which DFT may not use (16 atoms): 15 s on 4 vCPUs (AMD EPYC).", "The learned potential PET-OMat, screening and relaxations of candidate slabs, 3 runs (at most 112 atoms): from 43 s (1 face) to 5.6 min (14 faces) on 16 vCPUs (AMD EPYC), summing to 7.2 min.", "r²SCAN relaxation in a fixed cell, 3 runs (cell with vacuum, 5 steps): from 19 s (16 atoms, 81 k-points) to 43 s (80 atoms, 12 k-points) on 16 vCPUs (AMD EPYC), summing to 87 s.", "r²SCAN single point, 6 runs: from 22 s (32 atoms, 52 k-points, cell with vacuum) to 3.0 min (80 atoms, 24 k-points, cell with vacuum) on 16 vCPUs, summing to 7.7 min.", "Together these used 4.4 vCPU-hours.", "These runs were for 3 cuts of its faces together."]}}